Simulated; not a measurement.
{"series": "XPS lines: the N vacancy in a stack of Si₃N₄ on Si(001), by its depth at interface 2, Si(001) under Si₃N₄", "what_changes": "its depth. The atom with the hole differs too, as each member says", "about": "These values are gathered from the members' own records, and the series may have further members that aren't given here. A pair of members is compared in the methods that have both. The methods disagree on it if two put it in opposite orders, each by more than any stated margin, and it's otherwise too close to tell if one is within that margin. Signs are counted likewise. A percentage is null where the mean size is within the margin. Agreement between methods doesn't show that they're right.", "quantities": [{"quantity": "the change that the defect makes in an atom's N 1s binding energy, in eV, with the defect in charge +1", "methods_and_checks": ["XPS binding energies by ΔSCF in VASP 6.6.1, with plane waves to 420 eV and PAW potentials, in the screened hybrid HSE06, the meta-GGA r²SCAN and the GGA PBEsol, each self-consistent. A binding energy is the total energy with one core electron taken from one atom, less the ground state's, with the atoms held. The valence electrons relax about the hole. The hole is spherical and has no spin, and the other core electrons are frozen, so there are no multiplets, spin–orbit splittings, satellites or widths. The structures were relaxed beforehand in our DFT code's HSE06. The runs have the one k-point (¼, ¼, ¼). The electron leaves the cell, and the hole's periodic images are removed by this study's own solution of Komsa and Pasquarello's model, with the layers' calculated optical permittivities. That leaves a lone hole at its nearest interface, with the thick layer on each side going on for ever, and with any layer of under 8.5 Å between them as it is. No layer has free carriers. The defect has the lowest form that a search found near its site, from starts that were built by rule or proposed by learned potentials. It's named as it was built, and its bonds show what it became. Only a few of the added and near atoms have a hole. Most near ones were picked for a bond to an added atom or for the largest change of their potential in our DFT code, so they aren't typical. Each charge has the spin that a search for lower electronic states found in our DFT code, and keeps it with the hole. Of the charges that stayed at the defect, those given are up to three that HSE06 has lowest as the Fermi level crosses the gap of Si, with the one at its top, and the neutral one of a bare O vacancy. None under −4 was tried, and those over +4 only for some impurities and added protons. The defect's own images are removed by that model too, with static permittivities, and its cell is lined up with the clean stack at the far atoms. Each binding energy is calculated as a difference from the same line in a gas, and put on an absolute scale by the measured N 1s at 405.56 eV in NH₃ (as given in Huang, J. Chem. Theory Comput., 20, 7990, 2024). A shift uses no measured value. The valence edge of Si is its bulk's, at the layer's middle in the clean stack, in each functional's own bands, and a crystal's includes spin–orbit coupling. Its distance from this cell's last filled level is our DFT code's, with r²SCAN's for PBEsol. A measurement from the Fermi level is higher by that level's height over the edge. Against measurements, this study's HSE06 values (r²SCAN's at metals) were off on average by 0.32 eV (28.4%) in 55 shifts of atoms at interfaces or defects (with the right sign in 50 of the 51 of 0.3 eV or more), 0.33 eV (12.1%) in 16 shifts between layers (with the right sign in 16 of the 16 of 0.3 eV or more) and 0.42 eV (42% of a typical shift of 1 eV) in 38 lines counted from another element's or from a metal's Fermi level. Our marks are 25% with nine right signs in ten for each of the first two groups, and 0.5 eV for the third. By those, the first misses. Without GeO₂'s values, whose miss led us to change Ge's PAW file, the first group was 0.29 eV (26.6%) off, and the first misses. 49 more measured values have no calculated one. A measured peak's assignment to a bonding is itself often inferred, and some were measured on another shell, as Ga's and Ge's 3d. As a test of the frozen core, HSE06's shifts between gas molecules were set against all-electron ΔSCF in PySCF: N 1s was, on average over 5 shifts, 0.07 eV (2%) off. Each value is one atom's, in one small model, and atoms of one bonding differ by a few tenths of an eV in a glass. The core is frozen but for the hole."], "members": [{"member": "a vacancy of N (built at N200), 4.3 Å into the amorphous Si₃N₄ from interface 2: N206, 2.8 Å from the defect's centre, with bonds to three Si", "HSE06": 1.42, "r²SCAN": 1.34, "PBEsol": 1.21}, {"member": "a vacancy of N (built at N241), 1.6 Å into the amorphous Si₃N₄ from interface 2: N215, 4.3 Å from the defect's centre, with bonds to three Si", "HSE06": 0.26, "r²SCAN": 0.25, "PBEsol": 0.22}, {"member": "a vacancy of N (built at N241), 1.6 Å into the amorphous Si₃N₄ from interface 2: N249, 2.4 Å from the defect's centre, with bonds to three Si", "HSE06": 0.46, "r²SCAN": 0.45, "PBEsol": 0.4}], "agreement": {"margin": 0.1, "all methods": {"on_each_member's_sign": {"agree": 3, "disagree": 0}, "on_each_pair's_order": {"agree": 3, "disagree": 0}}, "r²SCAN against HSE06": {"on_each_member's_sign": {"agree": 3, "disagree": 0}, "on_each_pair's_order": {"agree": 3, "disagree": 0}, "mean_difference": -0.0333, "mean_absolute_difference_as_percent_of_the_mean_size": 4.7, "mean_absolute_difference_in_changes_between_members_as_percent_of_their_mean_size": 6.0}, "PBEsol against HSE06": {"on_each_member's_sign": {"agree": 3, "disagree": 0}, "on_each_pair's_order": {"agree": 3, "disagree": 0}, "mean_difference": -0.103, "mean_absolute_difference_as_percent_of_the_mean_size": 14.5, "mean_absolute_difference_in_changes_between_members_as_percent_of_their_mean_size": 14.7}}}, {"quantity": "the change that the defect makes in an atom's N 1s binding energy, in eV, with the defect in charge 0", "methods_and_checks": ["XPS binding energies by ΔSCF in VASP 6.6.1, with plane waves to 420 eV and PAW potentials, in the screened hybrid HSE06, the meta-GGA r²SCAN and the GGA PBEsol, each self-consistent. A binding energy is the total energy with one core electron taken from one atom, less the ground state's, with the atoms held. The valence electrons relax about the hole. The hole is spherical and has no spin, and the other core electrons are frozen, so there are no multiplets, spin–orbit splittings, satellites or widths. The structures were relaxed beforehand in our DFT code's HSE06. The runs have the one k-point (¼, ¼, ¼). The electron leaves the cell, and the hole's periodic images are removed by this study's own solution of Komsa and Pasquarello's model, with the layers' calculated optical permittivities. That leaves a lone hole at its nearest interface, with the thick layer on each side going on for ever, and with any layer of under 8.5 Å between them as it is. No layer has free carriers. The defect has the lowest form that a search found near its site, from starts that were built by rule or proposed by learned potentials. It's named as it was built, and its bonds show what it became. Only a few of the added and near atoms have a hole. Most near ones were picked for a bond to an added atom or for the largest change of their potential in our DFT code, so they aren't typical. Each charge has the spin that a search for lower electronic states found in our DFT code, and keeps it with the hole. Of the charges that stayed at the defect, those given are up to three that HSE06 has lowest as the Fermi level crosses the gap of Si, with the one at its top, and the neutral one of a bare O vacancy. None under −4 was tried, and those over +4 only for some impurities and added protons. The defect's own images are removed by that model too, with static permittivities, and its cell is lined up with the clean stack at the far atoms. Each binding energy is calculated as a difference from the same line in a gas, and put on an absolute scale by the measured N 1s at 405.56 eV in NH₃ (as given in Huang, J. Chem. Theory Comput., 20, 7990, 2024). A shift uses no measured value. The valence edge of Si is its bulk's, at the layer's middle in the clean stack, in each functional's own bands, and a crystal's includes spin–orbit coupling. Its distance from this cell's last filled level is our DFT code's, with r²SCAN's for PBEsol. A measurement from the Fermi level is higher by that level's height over the edge. Against measurements, this study's HSE06 values (r²SCAN's at metals) were off on average by 0.32 eV (28.4%) in 55 shifts of atoms at interfaces or defects (with the right sign in 50 of the 51 of 0.3 eV or more), 0.33 eV (12.1%) in 16 shifts between layers (with the right sign in 16 of the 16 of 0.3 eV or more) and 0.42 eV (42% of a typical shift of 1 eV) in 38 lines counted from another element's or from a metal's Fermi level. Our marks are 25% with nine right signs in ten for each of the first two groups, and 0.5 eV for the third. By those, the first misses. Without GeO₂'s values, whose miss led us to change Ge's PAW file, the first group was 0.29 eV (26.6%) off, and the first misses. 49 more measured values have no calculated one. A measured peak's assignment to a bonding is itself often inferred, and some were measured on another shell, as Ga's and Ge's 3d. As a test of the frozen core, HSE06's shifts between gas molecules were set against all-electron ΔSCF in PySCF: N 1s was, on average over 5 shifts, 0.07 eV (2%) off. Each value is one atom's, in one small model, and atoms of one bonding differ by a few tenths of an eV in a glass. The core is frozen but for the hole."], "members": [{"member": "a vacancy of N (built at N200), 4.3 Å into the amorphous Si₃N₄ from interface 2: N206, 2.8 Å from the defect's centre, with bonds to three Si", "HSE06": 0.02, "r²SCAN": 0.01, "PBEsol": -0.02}, {"member": "a vacancy of N (built at N236), 3.3 Å into the amorphous Si₃N₄ from interface 2: N199, 3.0 Å from the defect's centre, with bonds to four Si", "HSE06": -0.12, "r²SCAN": -0.12, "PBEsol": -0.14}], "agreement": {"margin": 0.1, "all methods": {"on_each_member's_sign": {"agree": 1, "disagree": 0, "too_close_to_tell": 1}, "on_each_pair's_order": {"agree": 1, "disagree": 0}}, "r²SCAN against HSE06": {"on_each_member's_sign": {"agree": 1, "disagree": 0, "too_close_to_tell": 1}, "on_each_pair's_order": {"agree": 1, "disagree": 0}, "mean_difference": -0.005, "mean_absolute_difference_as_percent_of_the_mean_size": null, "mean_absolute_difference_in_changes_between_members_as_percent_of_their_mean_size": 7.1}, "PBEsol against HSE06": {"on_each_member's_sign": {"agree": 1, "disagree": 0, "too_close_to_tell": 1}, "on_each_pair's_order": {"agree": 1, "disagree": 0}, "mean_difference": -0.03, "mean_absolute_difference_as_percent_of_the_mean_size": null, "mean_absolute_difference_in_changes_between_members_as_percent_of_their_mean_size": 14.3}}}]}